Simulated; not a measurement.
{"formula": "Rh5B4", "space_group": "P6_3/mmc", "property": "electron–phonon coupling and superconductivity", "method": {"name": "An attempt at harmonic phonons and their coupling to the electrons by linear response in r²SCAN, without spin–orbit coupling", "program": "dft", "known_error": "In our tests, several metals that have been made had an imaginary phonon in PBEsol, and of the 48 that didn't, three had one in r²SCAN."}, "structure": {"cell": {"a": 3.318, "c": 20.298}, "sites": [["Rh", "2c", "1/3", "2/3", 0.25], ["Rh", "4e", 0, 0, 0.1476], ["Rh", "4f", "1/3", "2/3", 0.0474], ["B", "4f", "1/3", "2/3", 0.5859], ["B", "4f", "1/3", "2/3", 0.6963]], "relaxed_in": "r²SCAN", "starting_structure": "a measured one from the Crystallography Open Database"}, "values": {"electron_phonon_coupling_lambda": null, "superconducting_temperature_K": null}, "ground_state": {"method": "r²SCAN", "program": "dft", "energy_above_hull_meV_per_atom": 0, "magnetic_order": "none"}, "notes_on_the_results": {"notes": ["No value is given. Its phonons are real at the calculated wavevectors but come out imaginary between them, as they do in a crystal that is nearly unstable, or on a mesh that is too coarse. One such is 2.8i meV, which may be a real instability or the interpolation's fault. There were 2 runs, in which the phonons' mesh, the k-points and the Fermi surface's mesh stood for supercells of the following widths. At 13, 40 and 80 Å, some phonons came out imaginary between the calculated wavevectors. At 17, 33 and 99 Å, the same happened. No larger mesh was tried, by our limits on a calculation's memory and time."]}, "run_times": {"this_property": ["r²SCAN single point (18 atoms, 98 k-points): 5 s on 4 vCPUs (AMD EPYC).", "r²SCAN single point (18 atoms, 675 k-points): 8 s on 16 vCPUs (AMD EPYC).", "r²SCAN relaxation (18 atoms, 242 k-points, 5 steps): 9 s on 16 vCPUs (AMD EPYC).", "r²SCAN DFPT electron–phonon coupling with its ground state, Boltzmann resistivity and Eliashberg equations, completed despite an imaginary phonon, 2 runs (18 atoms): 53 min (432 k-points, 16-point q-mesh, 3,456-point fine k- and q-mesh) and 56 min (200 k-points, 25-point q-mesh, 5,400-point fine k- and q-mesh) on 60 vCPUs (Intel Xeon).", "Together these used 109 vCPU-hours."]}}